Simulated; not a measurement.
{"formula": "Cd2Ga3CrO8", "space_group": "R-3m", "property": "altermagnetism and spin splitting", "method": {"name": "r²SCAN+U (U = 1 eV on Cr)", "program": "dft", "known_error": "Its classing of a given order agreed with a second analysis for all 137 antiferromagnets in our tests, so it is as sure as the calculated order and structure."}, "notes": ["The remaining notes are on the crystal's structure and ground state.", "In our tests on oxides, the gap in r²SCAN with a U missed measured ones by 0.5 eV on average, and was about as often too wide as too narrow.", "r²SCAN+U can choose the wrong magnetic order, or give one to a crystal that really has none."], "values": {"is_altermagnet": false, "largest_spin_moment_within_a_sphere_μB": 2.49}, "structure": {"cell": {"a": 6.079, "c": 14.996}, "sites": [["Cd", "6c", 0, 0, 0.3744], ["Ga", "9d", 0.5, 0, 0.5], ["Cr", "3a", 0, 0, 0], ["O", "6c", 0, 0, 0.232], ["O", "18h", 0.1425, 0.8575, 0.0899]], "relaxed_in": "r²SCAN+U (U = 1 eV on Cr)", "starting_structure": "a calculated one, made by putting other elements into a structure from the Materials Project or the Crystallography Open Database and relaxing it with the learned potential PET-OMat"}, "ground_state": {"method": "r²SCAN+U", "program": "dft", "energy_above_hull_meV_per_atom": 0, "magnetic_order": "antiferromagnetic"}, "notes_on_the_results": {"notes": ["In the calculated order, spins are parallel out to 6.08 Å, and opposed in all of the Cr–Cr pairs at 6.11 Å and in all at 8.62 Å. The real crystal's pattern can be another.", "It isn't an altermagnet, since a translation takes one spin's atoms to the other's, which makes the two spins' bands the same at every k-point. None of the orders that were searched is one."]}}